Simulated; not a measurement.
{"formula": "Sc6TeO12", "space_group": "R-3", "property": "point defect", "of": {"defect": "interstitial Sc"}, "method": {"name": "r²SCAN supercell at one k-point, searched from several starting structures in PBEsol, relaxed in VASP, given its energies by single points in our DFT code, corrected for its size, and set against HSE06's band edges", "program": "VASP 6.6.1 for the supercells' structures, with our DFT code for their energies, our DFT code for the band edges and the permittivity, and pydefect 0.10.1 for the correction", "known_error": "This sort of defect wasn't checked systematically, but donors' levels deeper than 0.1 eV were 0.4 eV from measured ones on average, and anion vacancies' 0.6 eV; formation energies were 0.5 eV off for Schottky and Frenkel pairs, nearly all in halides, and a like calculation of neutral oxygen vacancies was 0.8 eV off. All those tests but the oxygen vacancies' had VASP's energies for the supercells, and not our DFT code's. The cells weren't relaxed again in our DFT code, which would usually change the energies only slightly."}, "notes": ["Charges from +3 to +1 were calculated, in a supercell of 114 atoms whose images lie 11.1 Å apart. There, at one mean-value k-point, away from Γ, VASP relaxed eight defect structures with PBEsol, and then, with r²SCAN, the best at each charge that the defect held. A relaxation stops, often at its first step in the second functional, once it is predicted to gain under 4 meV more in the first or 8 meV in the second, and that gain is counted. One that runs out of steps may have up to 50 meV left. The size correction (after Kumagai and Oba) uses a static permittivity of 17.1 to 18.2 by axis.", "Where Sc has a partly filled d or f shell, its levels are less sure, since r²SCAN misplaces such a shell.", "Only its likeliest places were calculated, so a lower one may have been missed. Only the nearest neighbours are listed, so longer bonds may be left out. HSE06 often makes so wide a gap too narrow, by a few tenths of an eV or, in the widest, by over 2 eV, so levels may lie further from one edge or both than is given, and one just inside the true gap may be missed. The edges' error also passes into the formation energies of charged states, and of those with a shallow or localised carrier.", "The remaining notes are on the crystal's structure and ground state.", "The gap in r²SCAN is typically 20 to 30% too narrow, by our tests."], "caution": "Some of these results are doubtful; see the notes after them.", "structure": {"cell": {"a": 9.253, "c": 8.734}, "sites": [["Sc", "18f", 0.0342, 0.2491, 0.64], ["Te", "3a", 0, 0, 0], ["O", "18f", 0.0252, 0.2182, 0.3959], ["O", "18f", 0.0286, 0.1881, 0.8821]], "relaxed_in": "r²SCAN", "starting_structure": "a calculated one from the Materials Cloud three-dimensional crystals database, as copied in the data set Massive Atomic Diversity"}, "values": {"host_band_gap_eV": 5.4, "stable_charges": [3, 1], "further_charges_may_be_stable": true, "transition_levels": [{"charges": "+3/+1", "above_valence_band_eV": 3.37, "below_conduction_band_eV": 2.03}], "formation_energy_with_fermi_level_at_valence_band_top_eV": {"+3": -3.85, "+1": 2.88}, "formation_energy_with_fermi_level_in_mid_gap_eV": 4.25, "growth_for_these_energies": {"favours_the_defect": "most", "chemical_potentials_from_elements_at_0_K_eV": {"Sc": -6.94}, "in_equilibrium_with": ["elemental Te", "solid Sc₂O₃ from the Materials Project"]}, "opposite_growth": {"chemical_potentials_from_elements_at_0_K_eV": {"Sc": -8.1}, "in_equilibrium_with": ["O₂ gas at 1000 K and 1 bar", "solid Sc₂TeO₆ from the Materials Project"], "adds_to_formation_energy_eV": 1.16}}, "ground_state": {"method": "r²SCAN", "program": "our DFT code", "energy_above_hull_meV_per_atom": 0, "magnetic_order": "none"}, "notes_on_the_results": {"notes": ["Aligned by the mean electrostatic potential, HSE06's valence-band top lies 0.71 eV below r²SCAN's, and its conduction-band bottom 0.44 eV above r²SCAN's, whose gap is 4.26 eV with the supercell's settings. These values leave out spin–orbit coupling, which hardly changes the ground state's gap. Unless it is said below, a deep level stays put while those edges move, so its depth changes by that edge's shift.", "The formation energies and levels are from single points in our DFT code with r²SCAN, at the same k-point, on the structures that VASP relaxed: the perfect cell's and the defect's at charges of +3, +2 and +1, and also as the trapped electron distorts it. The elements' energies are our DFT code's too, as the chemical potentials are. The structures, the spins, the orbitals that decide which states count, the band masses and the relaxation that follows a capture are VASP's. So are r²SCAN's own gap and band edges above.", "The level (+3/+1) takes more than one electron at once (negative U), and there the charge +2 lies 0.11 eV higher with its electron self-trapped (and its self-interaction taken out). It isn't known whether the defect can turn negative.", "At a charge of +3, it has 6 O at 2.04 Å. At a charge of +1, it has 6 O at 2.10 to 2.15 Å and 1 Te at 2.52 Å.", "From its element at 0 K, whatever else that would form, it costs 6.94 eV less.", "The following capture's numbers are only for information, and aren't settled, since one of its two states is never stable. At a charge of +2 the defect can capture a hole from the valence-band top, which frees 3.48 eV. The atoms then move, by 1.6 amu^½ Å in mass-weighted distance, and give 1.34 eV to phonons, so the emission peaks at 2.14 eV. Of that relaxation, 0.30 eV is the correction for the cell's size, mostly for the ions' polarisation beyond it. The motion and its forces are only those within the cell. By the forces that set off that motion, the phonons' mean energy is 75 meV, and so the Huang–Rhys factor is 18. That makes the band 0.75 eV wide at half its height in the cold, and 0.79 eV at 300 K. The two states' parabolas cross 0.86 eV up, which is the classical barrier to capture without light. Any error in HSE06's gap passes into these energies. This capture is at the level (+3/+2), 3.48 eV above the valence-band top and 1.92 eV below the conduction-band bottom. That isn't among the levels above, since the state at a charge of +2 misses being stable by 0.11 eV where it comes nearest. In that state the electron traps itself. 26% of its orbital is on one Te, with 57% in all on six O nearby. The Te's 6 bonds to O, of 1.92 Å, lengthen by 0.10 Å.", "These further numbers aren't settled. With a calculated band mass of 1.8 free-electron masses, a hydrogen-like model would bind the electron at a charge of 0 by roughly 0.077 eV.", "No charge more negative than +1 was calculated. The defect may rearrange again to take more carriers, so which of those are stable isn't known.", "These numbers aren't settled, and are only for information. With the Fermi level at the valence-band top, the formation energy came out at 8.21 eV or less at a charge of 0. A bound isn't a run's energy, but that of the next charge with a weakly bound carrier added.", "With the Fermi level at the valence-band top, the formation energy is −0.38 eV at a charge of +2. By these runs that charge is never stable.", "O₂ is taken as no richer than at 1000 K and 1 bar, and all else is at 0 K. With the Fermi level less than 1.28 eV above the valence-band top its energy is below zero, so it would form until it had pushed the Fermi level back."]}, "run_times": {"this_property": ["Our DFT code, HSE06 single point with band energies (19 atoms, 3×3×3 k-mesh, bands at 5 k-points): 76 s on 16 vCPUs (AMD EPYC).", "Our DFT code, r²SCAN single point with band energies (19 atoms, 100 k-points, bands at 4 k-points): 11 s on 4 vCPUs (AMD EPYC).", "Our DFT code, r²SCAN DFPT Γ-point phonons, permittivity and Born charges with their ground state (19 atoms, 54 k-points, further k-points of its own for the field's response): 33 s on 16 vCPUs (AMD EPYC).", "pydefect, finite-size charge corrections, 16 runs: 2 to 4 s each on 4 vCPUs, summing to 42 s.", "Our DFT code, r²SCAN single point, 5 runs (1 k-point): from 55 s (115 atoms, charged cell) to 2.0 min (115 atoms, spin-polarised, charged cell) on 4 vCPUs (Intel Xeon), summing to 6.0 min.", "Our DFT code, r²SCAN single point with band energies (19 atoms, 100 k-points, bands at 16 k-points): 19 s on 4 vCPUs (Intel Xeon).", "Its runs, timed or not, include those on the perfect crystal, and any on an element, but not those behind its hull of competing phases."]}}